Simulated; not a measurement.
{"formula": "Y2AuZn5", "space_group": "Cmcm", "property": "orbital make-up of the electronic states", "method": {"name": "r²SCAN, with Löwdin's projections of the states", "program": "our DFT code", "known_error": "In our tests on 61 crystals, our DFT code and VASP agreed within 0.05 eV on a centre and 1 point on a share nine times in ten, but another choice of orbitals often changes a share by 10 to 60% of itself, and typically moves a centre by 0.1 eV, or by 0.3 for an early metal's d and 0.7 for a metal's p."}, "notes": ["Our DFT code projects the states on free atoms' orbitals, made orthogonal by Löwdin's method, and our own script averages over energy, so counts and shares are approximate.", "A shell's centre is the mean energy of the middle 80% of its filled states, over all its element's atoms, and its marks are the means around their 10% and 90% points. Its count includes its share of the bonds, so a formally empty shell has one too.", "In our tests against measurement (in arXiv:1505.05245 and arXiv:2007.11150), r²SCAN put the d states of Zn and Cd 1.6 to 3.2 eV too high.", "Energies are from the Fermi level, and states are counted down to −12 eV, or −17 for Y 4d and Zn 3d. A shell may have gaps between its marks, so its centre is a mean and needn't be a level. Weight in a distant band can pull a mark far out, and the centre too.", "Densities of states are of both spins, and are converged to about 5%, except beside narrow peaks and in dips. Those at the Fermi level are averaged over about 0.1 eV, so beside a steep edge they take in its tail.", "The d shell of Y is wide enough to take in part of the neighbours' states, so its weight in the filled states and at the Fermi level can be too high.", "These states are calculated without spin–orbit coupling, which would split Au 5d."], "caution": "Some of these results are doubtful; see the notes after them.", "structure": {"cell": {"a": 4.203, "b": 16.037, "c": 8.918}, "sites": [["Y", "4a", 0, 0, 0], ["Y", "4c", 0, 0.1956, 0.25], ["Au", "4c", 0, 0.5518, 0.25], ["Zn", "4c", 0, 0.3929, 0.25], ["Zn", "8f", 0, 0.1881, 0.6089], ["Zn", "8f", 0, 0.3477, 0.5199]], "relaxed_in": "r²SCAN", "starting_structure": "a calculated one from the Alexandria database"}, "values": {"filled_shells": {"Y 4d": {"electrons_per_atom": 2.5, "centre_eV": -2.22, "lower_mark_eV": -6.2, "upper_mark_eV": -0.3}, "Au 5d": {"electrons_per_atom": 9.6, "centre_eV": -5.0, "lower_mark_eV": -6.0, "upper_mark_eV": -4.3}, "Zn 3d": {"electrons_per_atom": 10.0, "centre_eV": -7.48, "lower_mark_eV": -8.0, "upper_mark_eV": -6.9}}, "states_at_the_fermi_level_per_eV_per_atom": 0.48, "mean_states_per_eV_per_atom_in_ranges_from_the_fermi_level": {"−1.5 to 0 eV": 0.47, "−0.3 to 0 eV": 0.44, "0 to 0.3 eV": 0.54, "0 to 1.5 eV": 0.41}, "shares_at_the_fermi_level_percent": {"Y 4d": 50, "Au 5d": 2, "Zn 3d": 1, "the rest": 47}, "states_at_the_fermi_level_per_eV_per_atom_of_its_element": {"Y 4d": 0.97, "Au 5d": 0.068, "Zn 3d": 0.009}}, "ground_state": {"method": "r²SCAN", "program": "our DFT code", "energy_above_hull_meV_per_atom": 17, "magnetic_order": "none"}, "notes_on_the_results": {"notes": ["Within 1.5 eV of the Fermi level the density of states, per eV and atom and averaged over about 0.1 eV, is highest (0.67) at −0.75 eV. It stays above half of that from −1.28 to +0.83 eV. Within 1.5 eV of the Fermi level it is lowest (0.25) at +1.30 eV.", "The rest of the states lies in shells that aren't named, such as most elements' outer s, or in no orbital, as between the atoms. At the Fermi level it is so large that the named shells are a poor description. Most metals' empty p shells aren't projected on, so their neighbours' counts and shares take in part of that weight."]}, "run_times": {"this_property": ["Our DFT code, r²SCAN single point with density of states (16 atoms, 324 k-points, 2,048-point k-mesh for the density of states): 63 s on 16 vCPUs (AMD EPYC)."]}}